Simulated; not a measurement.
{"formula": "RhPt5", "space_group": "Cmmm", "property": "magnetocrystalline anisotropy and orbital moments", "method": {"name": "r²SCAN with spin–orbit coupling, in the projected form, by second variation, summed by tetrahedra", "program": "dft", "known_error": "On 20 ferromagnetic metals in our tests, given their measured structures and orders, it had the measured easy direction for 16 and the anisotropy constant within a factor of two for 10, but another order can reverse its sign. r²SCAN has no unique form for spins that can tilt. On 60 random magnets with small cells, in the DFT code but with smearing, older PAW data and coarser k-meshes, the spin–orbit part in its multicollinear form, which we trust less, differed from the projected form's by a median of 21%, and had the other sign for 6. In the projected form, second variation came within 10% of self-consistent runs for 56 of the 58 of those that had both."}, "notes": ["The anisotropy field is 2K/M, the magnetic hardness is √(K/μ₀M²), and the bound on the energy product is for a coercivity as large as that field.", "With so heavy an element, second variation can be a third off a self-consistent result.", "The anisotropy is for 0 K, and includes the dipolar energy. We haven't tested the orbital moments against measurements.", "An element's sites are numbered as they come in the structure.", "The remaining notes are on the crystal's structure and ground state.", "The magnetic orders were compared without spin–orbit coupling, which is strong on Rh, and can change which is lowest.", "r²SCAN can give a metal moments that are too large, or that the real one lacks, and can choose the wrong order."], "values": {"anisotropy_constant_MJ_per_m3": 1.04, "anisotropy_energy_meV_per_magnetic_atom": 0.59, "easy_axis": "b", "hard_axis": "c", "direction_is_clear_of_the_k_point_error": true, "anisotropy_field_T": 6.7, "magnetic_hardness_parameter": 2.91, "bound_on_the_energy_product_kJ_per_m3": 31, "spin_magnetisation_T": 0.39, "orbital_moments_μB": {"spins along b": {"Rh": 0.013, "Pt1": 0.101, "Pt2": 0.085, "Pt3": 0.086}, "spins along a": {"Rh": 0.026, "Pt1": 0.102, "Pt2": 0.08, "Pt3": 0.085}}}, "structure": {"cell": {"a": 3.921, "b": 11.816, "c": 3.918}, "sites": [["Rh", "2a", 0, 0, 0], ["Pt", "2c", 0.5, 0, 0.5], ["Pt", "4i", 0, 0.3362, 0], ["Pt", "4j", 0, 0.1657, 0.5]], "relaxed_in": "r²SCAN", "starting_structure": "a calculated one from the Alexandria database"}, "ground_state": {"method": "r²SCAN", "program": "dft", "energy_above_hull_meV_per_atom": 3, "magnetic_order": "ferromagnetic"}, "notes_on_the_results": {"notes": ["Spin–orbit coupling is added to the collinear state by second variation. In r²SCAN the spin moments within atomic spheres are Rh 1.06, Pt1 0.46, Pt2 0.39, Pt3 0.43 μB. The magnetic atoms are taken to be those of Rh.", "The easiest direction is b. Spins along a cost 0.59 meV per magnetic atom more, and along c, the hardest, 1.00. The barrier between the first two is K = 1.04 MJ/m³, to within about 0.38 from the k-points and how they are summed.", "In meV per magnetic atom, the energy along a less that along b is made of +0.268 from spin–orbit coupling in second variation with smearing, +0.323 from removing the smearing and −0.001 from the dipolar fields between the atoms (without a sample's shape). Half the change in each element's spin–orbit energy is Rh +0.134, Pt +0.810. That splits what two elements cause together equally between them, and would add up to the first part if second order were exact. Here the shares add up to +0.944, which is far from it, so they are at best a rough guide to which element causes the anisotropy.", "Orbital moments are means over a site's atoms, projected on orthogonalised (Löwdin) atomic orbitals, in second variation, and positive where parallel to the atom's spin.", "The dipolar part is summed over the spin density of the run without spin–orbit coupling. It leaves out each atom's field on itself, taking an atom to be all the points that lie nearest to it.", "In its projected form, r²SCAN sees the spin density only along the direction that is being tested, so a tilt of the spins away from that direction has no exchange field.", "By the DFT code's own check, second variation's spin–orbit part may be off even in sign, through terms of higher order in the coupling or too coarse a k-mesh.", "The finest k-mesh has 16,200 points. The directions' energies are summed on it by tetrahedra, which have no smearing but converge more slowly with the k-mesh. The density, the spin and orbital moments and the elements' shares have a Gaussian smearing of 0.1 eV. The PAW data and the cutoff, of 627 eV, are the defaults of the DFT code."]}, "run_times": {"this_property": ["r²SCAN single point (6 atoms, 600 k-points, spin-polarised): 51 s on 4 vCPUs (Intel Xeon).", "NumPy and SciPy, dipolar sum over the spin density: 4 s on 4 vCPUs (Intel Xeon).", "r²SCAN single point with force-theorem magnetic anisotropy, continued from the converged state, 2 runs (6 atoms, 600 k-points, spin-polarised): 8.3 min (4,800-point k-mesh for the non-self-consistent bands) and 18 min (16,200-point k-mesh for the non-self-consistent bands) on 4 vCPUs (Intel Xeon).", "Together these used 1.8 vCPU-hours."]}}